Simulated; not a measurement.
{"formula": "ScVFe2", "space_group": "P4/mmm", "property": "magnetocrystalline anisotropy and orbital moments", "method": {"name": "r²SCAN with spin–orbit coupling, in the projected form, by second variation, summed by tetrahedra", "program": "dft", "known_error": "On 20 ferromagnetic metals in our tests, given their measured structures and orders, it had the measured easy direction for 16 and the anisotropy constant within a factor of two for 10, but another order can reverse its sign. r²SCAN has no unique form for spins that can tilt. On 60 random magnets with small cells, in the DFT code but with smearing, older PAW data and coarser k-meshes, the spin–orbit part in its multicollinear form, which we trust less, differed from the projected form's by a median of 21%, and had the other sign for 6. In the projected form, second variation came within 10% of self-consistent runs for 56 of the 58 of those that had both."}, "notes": ["In the calculated order, spins are opposed in all of the Fe–V pairs at 2.54 Å and in none of the Fe–Fe pairs at 2.75 Å. The real crystal's pattern can be another.", "The anisotropy is for 0 K, and includes the dipolar energy. We haven't tested the orbital moments against measurements.", "The remaining notes are on the crystal's structure and ground state.", "r²SCAN puts the magnetic metals Cr, Fe and Co too low in energy beside many of their compounds, so one that has been made can seem unstable, most of all where that element is among its competing phases.", "r²SCAN can give a metal moments that are too large, or that the real one lacks, and can choose the wrong order."], "structure": {"cell": {"a": 3.019, "c": 6.39}, "sites": [["Sc", "1a", 0, 0, 0], ["V", "1b", 0, 0, 0.5], ["Fe", "2h", 0.5, 0.5, 0.2846]], "relaxed_in": "r²SCAN", "starting_structure": "a calculated one from the Alexandria database"}, "values": {"anisotropy_constant_MJ_per_m3": -0.21, "anisotropy_energy_meV_per_magnetic_atom": -0.025, "easy_plane_at_right_angles_to": "c", "direction_is_clear_of_the_k_point_error": true, "field_that_turns_it_out_of_the_plane_T": 1.4, "spin_magnetisation_T": 0.38, "orbital_moments_μB": {"spins along c": {"Sc": -0.006, "V": -0.024, "Fe": 0.055}, "spins along a": {"Sc": -0.009, "V": -0.028, "Fe": 0.055}}}, "ground_state": {"method": "r²SCAN", "program": "dft", "energy_above_hull_meV_per_atom": 126, "magnetic_order": "ferrimagnetic"}, "notes_on_the_results": {"notes": ["Spin–orbit coupling is added to the collinear state by second variation. In r²SCAN the spin moments within atomic spheres are Sc −0.49, V −1.62, Fe 2.47 μB. The magnetic atoms are taken to be those of V and Fe.", "The spins lie in the plane at right angles to c. Along c they cost 0.0249 meV per magnetic atom more, so K = −0.205 MJ/m³, to within about 0.042 from the k-points and how they are summed.", "In meV per magnetic atom, the energy along a less that along c is made of −0.0237 from spin–orbit coupling in second variation with smearing, −0.0015 from removing the smearing and +0.0004 from the dipolar fields between the atoms (without a sample's shape). Half the change in each element's spin–orbit energy is Sc −0.0013, V −0.0062, Fe −0.0174. That splits what two elements cause together equally between them, and would add up to the first part if second order were exact.", "Orbital moments are means over a site's atoms, projected on orthogonalised (Löwdin) atomic orbitals, in second variation, and positive where parallel to the atom's spin.", "As a magnet it has no easy axis, and so no magnetic hardness.", "The dipolar part is summed over the spin density of the run without spin–orbit coupling. It leaves out each atom's field on itself, taking an atom to be all the points that lie nearest to it. With touching spheres as the atoms, it would be +0.0013 meV per magnetic atom, in place of +0.0004.", "In its projected form, r²SCAN sees the spin density only along the direction that is being tested, so a tilt of the spins away from that direction has no exchange field.", "The finest k-mesh has 4,608 points. The directions' energies are summed on it by tetrahedra, which have no smearing but converge more slowly with the k-mesh. The density, the spin and orbital moments and the elements' shares have a Gaussian smearing of 0.1 eV. The PAW data and the cutoff, of 561 eV, are the defaults of the DFT code."]}, "run_times": {"this_property": ["r²SCAN single point (4 atoms, 576 k-points, spin-polarised): 26 s on 4 vCPUs (Intel Xeon).", "NumPy and SciPy, dipolar sum over the spin density: 3 s on 4 vCPUs (Intel Xeon).", "r²SCAN single point with force-theorem magnetic anisotropy, continued from the converged state (4 atoms, 576 k-points, 4,608-point k-mesh for the non-self-consistent bands, spin-polarised): 3.0 min on 4 vCPUs (Intel Xeon).", "Together these used 14 vCPU-minutes."]}}